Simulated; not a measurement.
{"formula": "RbLiInI3", "space_group": "P2_1/m", "property": "electric field gradients and quadrupole couplings", "method": {"name": "r²SCAN+rVV10", "program": "dft", "known_error": "In our tests on 74 crystals, 83 quadrupole couplings of various elements lay typically 10% from the measured ones, and within 25% four times in five, though small ones can be far off."}, "notes": ["The gradients are for atoms at rest. Vzz is the tensor's principal value of largest size. A coupling is the size of eQVzz/h, for the isotope's tabulated quadrupole moment Q (Stone, IAEA, INDC(NDS)-0833, 2021). A site's number counts its element's sites in the structure's order.", "Spin–orbit coupling is left out, which can move the gradients at and beside In and I. In our tests it moved some heavy elements' by next to nothing, and Bi's in Bi₂Se₃ by over half.", "The remaining notes are on the crystal's structure and ground state.", "The gap of a halide in r²SCAN+rVV10 is typically 25 to 35% too narrow, by our tests."], "caution": "Some of these results are doubtful; see the notes after them.", "values": {"sites": {"Rb": {"Vzz_1e21_V_per_m2": 1.18, "asymmetry": 0.79, "isotope": "87Rb", "quadrupole_coupling_size_MHz": 3.79, "highest_NQR_line_MHz": 2.09}, "Li": {"Vzz_1e21_V_per_m2": -0.037, "asymmetry": 0.85, "isotope": "7Li", "quadrupole_coupling_size_MHz": 0.035, "highest_NQR_line_MHz": 0.02}, "In": {"Vzz_1e21_V_per_m2": -3.67, "asymmetry": 0.23, "isotope": "115In", "quadrupole_coupling_size_MHz": 68.5, "highest_NQR_line_MHz": 11.4}, "I1": {"Vzz_1e21_V_per_m2": -4.0, "asymmetry": 0.57, "Vzz_axis": "along b", "isotope": "127I", "quadrupole_coupling_size_MHz": 66.5, "highest_NQR_line_MHz": 18.9}, "I2": {"Vzz_1e21_V_per_m2": 4.85, "asymmetry": 0.81, "Vzz_axis": "towards a neighbouring In", "isotope": "127I", "quadrupole_coupling_size_MHz": 80.8, "highest_NQR_line_MHz": 22.0}, "I3": {"Vzz_1e21_V_per_m2": 7.09, "asymmetry": 0.29, "Vzz_axis": "along b", "isotope": "127I", "quadrupole_coupling_size_MHz": 118, "highest_NQR_line_MHz": 34.8}}}, "structure": {"cell": {"a": 10.502, "b": 4.69, "c": 10.596, "beta": 96.12}, "sites": [["Rb", "2e", 0.1486, 0.25, 0.1979], ["Li", "2e", 0.0928, 0.25, 0.5945], ["In", "2e", 0.6297, 0.25, 0.1739], ["I", "2e", 0.1226, 0.25, 0.8512], ["I", "2e", 0.6072, 0.25, 0.8717], ["I", "2e", 0.8286, 0.25, 0.518]], "relaxed_in": "r²SCAN+rVV10", "starting_structure": "a calculated one from the Alexandria database"}, "ground_state": {"method": "r²SCAN+rVV10", "program": "dft", "energy_above_hull_meV_per_atom": 50, "magnetic_order": "none"}, "notes_on_the_results": {"notes": ["By Löwdin's projections, I1's p orbital along the axis of Vzz holds 1.86 electrons, and the two across it 1.86 each on average; I2's p orbital along the axis of Vzz holds 1.76 electrons, and the two across it 1.82 each on average; I3's p orbital along the axis of Vzz holds 1.87 electrons, and the two across it 1.90 each on average. These counts move charge from anions to cations, so they compare only between sites with like neighbours, and to about 0.03 electron. In our tests an imbalance of under 0.2 electron followed the gradient poorly.", "Where the asymmetry is near 1, Vzz's sign and axis say little."]}, "run_times": {"this_property": ["r²SCAN+rVV10 single point with electric field gradients (12 atoms, 72 k-points): 12 s on 16 vCPUs (Intel Xeon).", "r²SCAN+rVV10 single point (12 atoms, 72 k-points): 28 s on 16 vCPUs (Intel Xeon).", "Together these used 11 vCPU-minutes."]}}